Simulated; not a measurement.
{"formula": "Ta2Pt3Se8", "space_group": "Pbam", "property": "point defect", "of": {"defect": "N on Se's site", "site": ["Se", "4g", 0.0308, 0.8418, 0]}, "method": {"name": "HSE06 supercell at one k-point, with the atoms held where r²SCAN left them after a search in PBEsol, and corrected for its size", "program": "VASP 6.6.1, with our DFT code for the band gap and the permittivities, our DFT code for the step to the valence-band top, and pydefect 0.10.1 for the correction", "known_error": "Only two deep acceptors' levels were checked, which were 0.06 and 0.13 eV deeper than measured. Any check of this hybrid's levels against measurement, here or in the notes, used r²SCAN's step from the supercell's highest filled level to the valence-band top. None was repeated with the hybrid's own step, which is used here. That step is calculated in our DFT code, and is taken to be the same in VASP."}, "notes": ["Only the nearest neighbours are listed, so longer bonds may be left out."], "values": {"host_band_gap_eV": 1.17, "stable_charges": [1, -1], "transition_levels": [{"charges": "+1/-1", "above_valence_band_eV": null, "below_conduction_band_eV": null}]}, "structure": {"cell": {"a": 11.07, "b": 15.297, "c": 3.587}, "sites": [["Pt", "2a", 0, 0, 0], ["Pt", "4g", 0.1441, 0.2778, 0], ["Ta", "4h", 0.2006, 0.8749, 0.5], ["Se", "4g", 0.0308, 0.8418, 0], ["Se", "4g", 0.2216, 0.9996, 0], ["Se", "4h", 0.0667, 0.3747, 0.5], ["Se", "4h", 0.2347, 0.7085, 0.5]], "relaxed_in": "r²SCAN", "starting_structure": "a calculated one from the Materials Project"}, "ground_state": {"method": "r²SCAN", "program": "our DFT code", "energy_above_hull_meV_per_atom": 0, "magnetic_order": "none"}, "notes_on_the_results": {"notes": ["Charges from +1 to −1 were calculated, in a supercell of 78 atoms whose images lie 10.8 Å apart. There, at one mean-value k-point, away from Γ, VASP relaxed twelve defect structures with PBEsol, and then, with r²SCAN, the best at each charge that the defect held. A relaxation stops, often at its first step in the second functional, once it is predicted to gain under 4 meV more in the first or 8 meV in the second, and that gain is counted. One that runs out of steps may have up to 50 meV left. The size correction (after Kumagai and Oba) uses a static permittivity of 11.7 to 18.6 by axis. Of three sites it is on the one that is lowest at a charge of −1, by 0.37 and 0.37 eV in PBEsol. Its other charges were started only there, and on another site its levels may differ. Of the four sites that Se has, only three were calculated.", "VASP then ran HSE06 on two of the defect's structures and on the perfect cell, with the atoms held. Those are the states that were stable in r²SCAN or might become so, and the hybrid hasn't tested any other charge. The valence-band top is the perfect cell's highest level, moved by HSE06's own step from its k-point to the true top, and the gap of 1.2 eV is HSE06's by our DFT code. These values leave out spin–orbit coupling, which narrows the ground state's gap by 0.05 eV. The step from the perfect cell's highest filled level to the valence-band top is 0.12 eV, by two HSE06 runs in our DFT code on r²SCAN's structures: the perfect supercell at its one k-point, and the crystal's own cell on a k-mesh. Having only one k-point shifts that level, usually downwards through the exact exchange, and counting the step from it cancels that error.", "As the Fermi level rises through the gap, the defect's charge goes from +1 to −1.", "At a charge of −1, it has 2 Ta at 2.00 Å and 1 Pt at 2.11 Å, where Se had 2 Pt at 2.44 to 2.66 Å and 2 Ta at 2.65 Å (of which 1 Pt is now 3.46 Å away), and lies 0.7 Å off the site. At a charge of +1, it has 2 Ta at 2.06 Å, 1 Pt at 2.11 Å and 1 Se at 2.14 Å, where Se had 2 Pt at 2.44 to 2.66 Å and 2 Ta at 2.65 Å (of which 1 Pt is now 4.05 Å away), and lies 1.3 Å off the site.", "With two or more holes, this defect may have a lower structure than the search found, since the atoms around it can then bond or move in more ways than were tried. So the values that this is likeliest to change aren't given, and the others are for the structures that were found.", "The remaining notes are on the crystal's structure and ground state.", "At its size, the gap in r²SCAN is typically 20 to 40% too narrow, by our tests, and can be under half the real one."]}, "run_times": {"this_property": ["Our DFT code, r²SCAN single point (26 atoms, 20 k-points): 24 s on 4 vCPUs (AMD EPYC).", "Our DFT code, HSE06 single point with band energies (26 atoms, 24 k-points, bands at 2 k-points): 5.2 min on 32 vCPUs (AMD EPYC).", "Our DFT code, HSE06 single point (26 atoms, 24 k-points): 4.2 min on 32 vCPUs (AMD EPYC).", "Our DFT code, r²SCAN single point with band energies (26 atoms, 32 k-points, bands at 4 k-points): 42 s on 4 vCPUs (AMD EPYC).", "Our DFT code, r²SCAN DFPT Γ-point phonons, permittivity and Born charges with their ground state (26 atoms, 40 k-points, further k-points of its own for the field's response): 15 s on one H100 GPU.", "pydefect, finite-size charge corrections, 13 runs: 2 to 3 s each on 4 vCPUs, summing to 31 s.", "Our DFT code, HSE06 single point of the perfect supercell for the step to the valence-band top (78 atoms, 1 k-point): 2.3 min on 16 vCPUs (Intel Xeon).", "Our DFT code, HSE06 single point with band edges for the step to the valence-band top (26 atoms, 42 k-points): 2.8 min on 16 vCPUs (Intel Xeon).", "Its runs, timed or not, include those on the perfect crystal, and the semilocal search for the defect's structures."]}}